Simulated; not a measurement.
{"material": "amorphous In₈₀Ga₂₀ oxide", "nominal_atomic_percent": {"Ga": 8.0, "In": 32.0, "O": 60.0}, "how_its_cells_were_made": "The learned potential PET-MAD-S 1.6 cooled 6 melts of about 100 atoms (starting temperature 3200 to 4000 K) at 71 to 680 K/ps, with its pressure corrected to DFT's, to 45% of their starting temperature, and then to 300 K in a few ps. VASP, in r²SCAN+rVV10 without spin, then relaxed each glass's atoms and volume at 0 K. Springs kept the hot anions from pairing. So fast a quench leaves more disorder than a real glass has, and the composition may really crystallise or unmix.", "cells": 6, "density": {"method": "The volume that VASP's r²SCAN+rVV10 gave after the learned potential's quench.", "known_error": "It was 4% from the measured density (root mean square) in 45 oxide glasses and dense films.", "g_per_cm3": 6.62}, "thermal_conductivity": {"method": "Calculated by the harmonic theory of Allen and Feldman, in r²SCAN+rVV10 without spin, by our plane-wave PAW DFT code. That relaxed each cell's atoms again at its volume, to 0.003 eV/Å, and found its force constants by perturbation theory, at 500 eV and Γ. They were interpolated to 4×4×4 wavevectors, with the long-ranged forces of the Born charges. A mode's diffusivity sums its couplings to the others by the heat flux, and we gave that sum's delta function a Gaussian's standard deviation of 0.98 to 1 meV, which is four spacings of the lower half of the modes. The modes have Bose–Einstein statistics, and the structure is frozen at every temperature. Anharmonicity, the long free paths of sound waves, any electrons' heat and a film's interfaces are left out.", "known_error": "It usually reads low, and it failed its check on films. For about 55 bulk oxide glasses at room temperature, it gave a median 0.8 of the measured value, and 0.65 to 1.1 for eight in ten. About a quarter of those were measured as diffusivities, which we multiplied by our own heat capacities. For 19 oxide and nitride films the median was 0.8 too, but that range was 0.5 to 1.6, and it predicted the changes between one laboratory's films no better than assuming none. In–Zn and In–Ga–Zn oxides read 0.45 to 0.75, and no oxide of Hf or Zr could be checked. Other temperatures are nearly unchecked, and the cold values can be much lower still, as Si₃N₄'s was at 100 K.", "numerical_tests": "In tests on three to fourteen oxide cells each, other k-points, a higher cutoff or HSE06 moved the value at 300 K by under 2%. Twice the atoms moved Al₂O₃'s by 2%, and SiO₂'s by −1 ± 8%. VASP's force constants, with our own sum, agreed within 3% in two cells.", "cautions": ["Some of these results are doubtful; see the notes after them."], "at_300_k_w_per_m_k": 0.792, "its_standard_error_over_the_cells": 0.02, "by_cell_at_300_k_w_per_m_k": {"1": 0.819, "2": 0.754, "3": 0.837, "4": 0.729, "5": 0.8, "6": 0.809}, "thermal_diffusivity_at_300_k_mm2_per_s": 0.316, "by_temperature_w_per_m_k": {"100 K": 0.45, "150 K": 0.588, "200 K": 0.683, "250 K": 0.747, "300 K": 0.792, "400 K": 0.844, "500 K": 0.873, "600 K": 0.889}, "notes_on_the_results": {"cautions": ["In cell 6, the Bragg reflections are near or over our limit for a glass, so there may be some crystalline order."]}}, "minimum_thermal_conductivity": {"method": "Cahill and Pohl's formula, for comparison, with the speeds of sound from Voigt's averages of VASP's r²SCAN+rVV10 elastic constants. For those a learned potential proposed how the ions follow a strain.", "known_error": "For about 75 oxides and nitrides, the value at 300 K was a median 1.0 times the measured one, and 0.7 to 1.6 for eight in ten. Such cells' Young's moduli average about a fifth under the measured ones, so the speeds are probably a tenth low.", "longitudinal_and_transverse_speeds_km_per_s": [4.89, 2.46], "at_300_k_w_per_m_k": 0.89, "at_high_temperature_w_per_m_k": 0.99}, "thermodynamics": {"method": "Our harmonic sums over the same r²SCAN+rVV10 modes of our DFT code, at constant volume.", "known_error": "They weren't checked against measurements. They leave out anharmonicity, expansion, the glass transition and the configurational entropy.", "heat_capacity_j_per_g_k": {"100 K": 0.171, "150 K": 0.247, "200 K": 0.305, "250 K": 0.348, "300 K": 0.378, "400 K": 0.416, "500 K": 0.436, "600 K": 0.449}, "vibrational_entropy_at_300_k_j_per_k_and_mole_of_atoms": 22.0, "zero_point_energy_mev_per_atom": 61.8}, "vibrations": {"method": "Our sums over the same harmonic r²SCAN+rVV10 modes and Allen–Feldman diffusivities of our DFT code, with the cells pooled. A participation ratio is 1 where all atoms share a mode's energy equally.", "known_error": "They weren't checked against measurements. In four cells of various glasses, VASP's wavenumbers agreed within about 5 cm⁻¹ (root mean square). So small a cell describes the lowest band poorly, and overstates a localised mode's participation ratio.", "columns": ["per cent of the modes", "their mean diffusivity in mm²/s", "per cent of the conductivity at 300 K", "their mean participation ratio at Γ", "per cent of the infrared intensity at Γ, by the Born charges of every cell"], "by_wavenumber_per_cm": {"0 to 50": [2.1, 0.797, 6.8, 0.2, 0.5], "50 to 100": [9.2, 0.478, 17.6, 0.28, 1.5], "100 to 150": [12.2, 0.406, 19.3, 0.32, 2.4], "150 to 200": [10.0, 0.376, 14.3, 0.37, 5.1], "200 to 250": [8.9, 0.276, 9.0, 0.37, 5.6], "250 to 300": [7.0, 0.19, 4.6, 0.33, 7.4], "300 to 350": [6.6, 0.219, 4.7, 0.28, 10.9], "350 to 400": [6.3, 0.249, 4.9, 0.27, 15.4], "400 to 450": [6.5, 0.275, 5.1, 0.27, 16.5], "450 to 500": [6.7, 0.265, 4.8, 0.27, 12.8], "500 to 550": [6.7, 0.239, 3.9, 0.27, 8.1], "550 to 600": [6.0, 0.206, 2.7, 0.22, 4.7], "600 to 650": [4.9, 0.145, 1.4, 0.16, 3.5], "650 to 700": [4.1, 0.091, 0.7, 0.1, 3.1], "700 to 750": [1.9, 0.054, 0.2, 0.06, 1.8], "750 to 800": [0.9, 0.021, 0.0, 0.03, 0.8]}}, "dielectric_response": {"method": "Perturbation theory in r²SCAN+rVV10 by our DFT code, on a shifted 2×2×2 mesh, with the ions' part from the harmonic modes at Γ. One soft mode can dominate that part in a cell, so these are medians over every cell.", "known_error": "These weren't themselves checked against measurements. In 356 oxide cells both constants were a median 2% above those of a method in VASP, whose static constant erred by about 25% against measured oxides. That one was 1.6 to 1.8 times too high for five of nine films with much La or Zr, and only 0.4 to 0.6 of the four highest measured constants, those of Nb₂O₅, SrTa₂O₆, LaLuO₃ and a bismuth borate.", "electronic_dielectric_constant": 4.36, "static_dielectric_constant": 18.7, "mean_born_charges_e": {"Ga": 2.98, "In": 3.25, "O": -2.14}}, "notes_on_the_results": {"remarks": ["1 of the 6 melts showed Bragg peaks at first, and ended amorphous only when cooled again, faster."]}, "run_times": ["r²SCAN+rVV10 relaxation, perturbation theory with a field and Allen–Feldman sums in our DFT code, 6 runs (100 atoms): 582 to 895 s each on 16 vCPUs (AMD EPYC)."]}